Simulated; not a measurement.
{"material": "Cu(111) on Y₂SiO₅(001) (X2 oxyorthosilicate structure)", "family": "metal films on oxides and halides", "design": {"metal": "Cu(111)", "substrate": "Y2SiO5(001)"}, "interface": "Cu(111) on Y₂SiO₅(001) (X2 oxyorthosilicate structure)", "metal_structure": "fcc", "model": "A clean film on a clean face, at 0 K. It is strained to a common cell with at least six of its atoms to a layer, and never to a smaller one or a multiple of that, even where the two lattices match, so it usually meets the face at many different sites. The work of adhesion is the work to part them, or twice the metal's surface energy if that is less. The contact angle follows from it by the Young–Dupré equation.", "method": "r²SCAN+rVV10 with PAW at 450 eV, in the DFT code. The learned potential PET-MAD searched for the face's reconstruction and the film's placing, and DFT relaxed the lowest that it found, with the ceramic's lower half held and the film's outer layers rigid. There is no dipole correction. Each material's crystal and surface energy, and an insulator's band edges, were calculated once beforehand, and aren't among this design's timed runs.", "check_against_measurements": {"summary": "The work of adhesion was compared with published wetting, mostly read at second hand (Harding 1970, Ogino 1973, Li 1992, Gladkikh 2015, and others). Nearly all is of liquid drops, whose works were divided by 0.78, the median ratio of the liquids' measured tensions to the calculated surface energies. On 46 pairs, changes were 0.73 J/m² off, against 0.84 for predicting none, but changes of substrate alone were no better than predicting none, and Fe, Co and Ni on silica came out about 1 J/m² too low. So the least change is supported only for a change of metal. A single contact angle, fitted to all pairs, does better, at 0.60. Pairs that reacted in the laboratory were left out, though some are allowed here, such as Ti on MgO. The angle was not scored, and the height and the barrier are unchecked. Three pairs that were found later, on Y₂O₃ and BaTiO₃, were missed by 0.4 to 0.6 J/m², and leave those figures nearly as they are. Only 16 of the listed crystals were compared, so the rest are unchecked, as are films of Sb, Bi and compounds.", "properties": {"work of adhesion": {"bar": "missed, with an error in a change of 0.73 J/m² where at most 0.45 was allowed, and 73% of signs right where 80% were needed", "least_change_taken_as_resolved": "0.8 J/m²"}}, "failed": {"a work of adhesion's change between two substrates": "an error in a change of 0.68 J/m², against a bar of 0.45 and 0.60 for predicting no change"}}, "work_of_adhesion_J_per_m2": 0.91, "work_to_part_J_per_m2": 0.91, "work_to_part_before_sides_relax_J_per_m2": 1.17, "work_to_part_by_PET_MAD_J_per_m2": 0.67, "given_back_as_sides_relax_J_per_m2": {"film": 0.15, "ceramic": 0.11}, "contact_angle_degrees": 121, "metal_surface_energy_J_per_m2": 1.85, "ceramic_surface_energy_mean_of_both_faces_J_per_m2": 1.57, "first_layer_above_highest_ceramic_atom_angstrom": 2.15, "first_layer_to_nearest_ceramic_atom": {"Cu–Y": {"least_angstrom": 2.65, "mean_angstrom": 3.4, "film_atoms": 17, "film_atoms_near_the_least": 3, "near_means_within_angstrom": 0.35}, "Cu–O": {"least_angstrom": 2.02, "mean_angstrom": 2.94, "film_atoms": 17, "film_atoms_near_the_least": 4, "near_means_within_angstrom": 0.35}, "Cu–Si": {"least_angstrom": 3.4, "mean_angstrom": 4.24, "film_atoms": 17, "film_atoms_near_the_least": 4, "near_means_within_angstrom": 0.35}}, "in_the_top_angstrom_of_a_cell_of_the_bare_face": "4 O and 1 Y", "area_angstrom2": 96.4, "film_principal_strains": [0.0371, -0.0042], "angle_as_laid_between_film_shortest_in_plane_bond_and_face_shortest_repeat_degrees": 19.7, "k_mesh": [4, 2, 1], "electron_barrier_with_HSE06_edges_eV": 3.44, "ceramic_HSE06_gap_on_its_mesh_eV": 6.59, "barrier_range_over_the_middle_atoms_eV": 0.7, "barrier_definition": "The bulk's HSE06 conduction edge, lined up on the electrostatic potential at the slab's middle atoms, less the slab's r²SCAN+rVV10 Fermi level. The range is the span of those atoms' line-ups. That span is between single sites of a thin, relaxed slab, and isn't the mean's error. In 173 test designs the innermost atoms alone moved the mean by at most about 0.25 eV.", "bulk_HSE06_and_r2SCAN_edges_seconds_on_16_CPUs": 223, "crystals": ["Y₂SiO₅ is indexed in C2/c, with a = 14.403 Å, b = 6.693 Å, c = 10.373 Å, β = 122.2°, as DFT relaxed it. It started from the Crystallography Open Database's entry 1542007, which PET-MAD relaxed first."], "structure_relaxed_by_PET_MAD": {"cell_angstrom": [[-2.82, 6.069, 0.0], [-13.061, -6.069, 0.0], [0.0, 0.0, 26.938]], "elements": ["Y", "Y", "O", "O", "O", "O", "O", "O", "Y", "Y", "O", "O", "O", "O", "Si", "Si", "Si", "Si", "O", "O", "O", "O", "Y", "Y", "O", "O", "O", "O", "O", "O", "Y", "Y", "Y", "Y", "O", "O", "O", "O", "O", "O", "Y", "Y", "O", "O", "O", "O", "Si", "Si", "Si", "Si", "O", "O", "O", "O", "Y", "Y", "O", "O", "O", "O", "O", "O", "Y", "Y", "Cu", "Cu", "Cu", "Cu", "Cu", "Cu", "Cu", "Cu", "Cu", "Cu", "Cu", "Cu", "Cu", "Cu", "Cu", "Cu", "Cu", "Cu", "Cu", "Cu", "Cu", "Cu", "Cu", "Cu", "Cu", "Cu", "Cu", "Cu", "Cu", "Cu", "Cu", "Cu", "Cu", "Cu", "Cu", "Cu", "Cu", "Cu", "Cu", "Cu", "Cu", "Cu", "Cu", "Cu", "Cu", "Cu", "Cu", "Cu", "Cu", "Cu", "Cu", "Cu", "Cu", "Cu", "Cu", "Cu", "Cu", "Cu", "Cu", "Cu", "Cu", "Cu", "Cu", "Cu", "Cu", "Cu", "Cu", "Cu"], "positions_angstrom": [[-6.701, -1.059, 5.669], [-14.642, -1.059, 5.669], [-1.006, -0.247, 5.5], [-8.947, -0.247, 5.5], [-8.597, 3.099, 5.752], [-13.717, -2.97, 5.752], [-5.97, 0.931, 6.25], [-11.09, -5.138, 6.25], [-2.025, 1.644, 6.514], [-9.966, 1.644, 6.514], [-5.805, 4.149, 6.462], [-10.925, -1.92, 6.462], [-3.113, 3.674, 6.711], [-8.233, -2.395, 6.711], [-4.363, 4.751, 6.63], [-9.483, -1.318, 6.63], [-5.326, 0.547, 7.696], [-13.267, 0.547, 7.696], [-5.717, -1.07, 7.769], [-13.658, -1.07, 7.769], [-3.75, 0.838, 7.824], [-11.691, 0.838, 7.824], [-7.203, 3.062, 7.683], [-12.323, -3.008, 7.683], [-1.32, -0.473, 8.027], [-9.261, -0.473, 8.027], [-1.316, 2.332, 8.432], [-9.256, 2.332, 8.432], [-6.22, 1.272, 8.832], [-11.341, -4.798, 8.832], [-2.437, 4.365, 9.018], [-7.558, -1.705, 9.018], [-2.325, 0.821, 9.634], [-10.268, 0.815, 9.635], [-6.548, 3.831, 9.684], [-11.681, -2.251, 9.69], [-3.45, 2.822, 10.335], [-8.566, -3.262, 10.349], [-3.4, 5.701, 10.598], [-8.503, -0.369, 10.576], [-5.525, 2.129, 10.965], [-10.643, -3.952, 11.0], [-6.13, -1.805, 10.855], [-14.076, -1.811, 10.885], [-4.211, 0.12, 10.861], [-12.148, 0.106, 10.897], [-4.552, -1.503, 10.864], [-12.494, -1.52, 10.88], [-0.391, 0.371, 12.038], [-8.276, 0.356, 12.014], [-1.687, 1.391, 12.009], [-9.593, 1.346, 12.008], [-6.882, 1.029, 12.277], [-12.034, -5.064, 12.301], [-2.624, 3.408, 12.286], [-7.671, -2.696, 12.283], [-6.59, 4.073, 12.212], [-11.675, -2.03, 12.204], [-4.219, 2.036, 12.998], [-9.223, -4.046, 13.066], [-3.751, 5.284, 13.115], [-8.72, -0.803, 13.12], [-3.245, 0.03, 12.971], [-11.127, -0.012, 12.983], [-3.169, 0.329, 15.622], [-4.137, 4.717, 15.182], [-2.397, 2.856, 15.387], [-5.606, -0.393, 15.303], [-6.672, 3.922, 15.28], [-4.812, 2.134, 14.934], [-8.122, -1.042, 15.135], [-6.352, -2.855, 15.317], [-7.343, 1.459, 15.265], [-10.6, -1.805, 15.421], [-8.864, -3.654, 15.064], [-9.839, 0.747, 15.488], [-13.028, -2.5, 15.283], [-11.29, -4.315, 15.266], [-12.347, -0.058, 15.511], [-13.74, -4.964, 15.352], [-14.738, -0.735, 15.321], [-3.457, 1.851, 17.406], [-1.63, 0.003, 17.399], [-2.747, 4.313, 17.337], [-5.844, 1.139, 17.234], [-4.199, -0.77, 17.42], [-5.171, 3.591, 17.198], [-8.317, 0.37, 17.341], [-6.641, -1.405, 17.313], [-7.673, 2.845, 17.331], [-10.834, -0.352, 17.421], [-9.043, -2.124, 17.265], [-10.165, 2.187, 17.365], [-13.35, -1.101, 17.413], [-11.575, -2.871, 17.358], [-9.775, -4.564, 17.336], [-14.023, -3.568, 17.371], [-12.232, -5.345, 17.328], [-3.742, 3.246, 19.383], [-1.978, 1.46, 19.383], [-0.214, -0.325, 19.383], [-6.213, 2.532, 19.383], [-4.449, 0.746, 19.383], [-2.685, -1.039, 19.383], [-8.683, 1.818, 19.383], [-6.92, 0.032, 19.383], [-5.156, -1.753, 19.383], [-11.154, 1.103, 19.383], [-9.39, -0.682, 19.383], [-7.627, -2.467, 19.383], [-13.625, 0.389, 19.383], [-11.861, -1.396, 19.383], [-10.098, -3.181, 19.383], [-14.332, -2.11, 19.383], [-12.568, -3.895, 19.383], [-3.037, 0.389, 21.438], [-4.094, 4.674, 21.438], [-2.33, 2.888, 21.438], [-5.508, -0.325, 21.438], [-6.565, 3.96, 21.438], [-4.801, 2.174, 21.438], [-7.979, -1.039, 21.438], [-6.215, -2.824, 21.438], [-7.272, 1.46, 21.438], [-10.45, -1.753, 21.438], [-8.686, -3.538, 21.438], [-9.743, 0.746, 21.438], [-12.921, -2.467, 21.438], [-11.157, -4.252, 21.438], [-12.214, 0.032, 21.438], [-13.628, -4.966, 21.438], [-14.684, -0.682, 21.438]]}, "structure_relaxed_by_DFT": {"cell_angstrom": [[-2.82, 6.069, 0.0], [-13.061, -6.069, 0.0], [0.0, 0.0, 26.938]], "elements": ["Y", "Y", "O", "O", "O", "O", "O", "O", "Y", "Y", "O", "O", "O", "O", "Si", "Si", "Si", "Si", "O", "O", "O", "O", "Y", "Y", "O", "O", "O", "O", "O", "O", "Y", "Y", "Y", "Y", "O", "O", "O", "O", "O", "O", "Y", "Y", "O", "O", "O", "O", "Si", "Si", "Si", "Si", "O", "O", "O", "O", "Y", "Y", "O", "O", "O", "O", "O", "O", "Y", "Y", "Cu", "Cu", "Cu", "Cu", "Cu", "Cu", "Cu", "Cu", "Cu", "Cu", "Cu", "Cu", "Cu", "Cu", "Cu", "Cu", "Cu", "Cu", "Cu", "Cu", "Cu", "Cu", "Cu", "Cu", "Cu", "Cu", "Cu", "Cu", "Cu", "Cu", "Cu", "Cu", "Cu", "Cu", "Cu", "Cu", "Cu", "Cu", "Cu", "Cu", "Cu", "Cu", "Cu", "Cu", "Cu", "Cu", "Cu", "Cu", "Cu", "Cu", "Cu", "Cu", "Cu", "Cu", "Cu", "Cu", "Cu", "Cu", "Cu", "Cu", "Cu", "Cu", "Cu", "Cu", "Cu", "Cu", "Cu", "Cu"], "positions_angstrom": [[-6.701, -1.059, 5.669], [-14.642, -1.059, 5.669], [-1.006, -0.247, 5.5], [-8.947, -0.247, 5.5], [-8.597, 3.099, 5.752], [-13.717, -2.97, 5.752], [-5.97, 0.931, 6.25], [-11.09, -5.138, 6.25], [-2.025, 1.644, 6.514], [-9.966, 1.644, 6.514], [-5.805, 4.149, 6.462], [-10.925, -1.92, 6.462], [-3.113, 3.674, 6.711], [-8.233, -2.395, 6.711], [-4.363, 4.751, 6.63], [-9.483, -1.318, 6.63], [-5.326, 0.547, 7.696], [-13.267, 0.547, 7.696], [-5.717, -1.07, 7.769], [-13.658, -1.07, 7.769], [-3.75, 0.838, 7.824], [-11.691, 0.838, 7.824], [-7.203, 3.062, 7.683], [-12.323, -3.008, 7.683], [-1.32, -0.473, 8.027], [-9.261, -0.473, 8.027], [-1.316, 2.332, 8.432], [-9.256, 2.332, 8.432], [-6.22, 1.272, 8.832], [-11.341, -4.798, 8.832], [-2.437, 4.365, 9.018], [-7.558, -1.705, 9.018], [-2.331, 0.816, 9.629], [-10.273, 0.81, 9.631], [-6.542, 3.836, 9.672], [-11.676, -2.243, 9.678], [-3.451, 2.814, 10.32], [-8.57, -3.27, 10.328], [-3.416, 5.669, 10.607], [-8.528, -0.415, 10.601], [-5.526, 2.132, 10.959], [-10.644, -3.947, 10.985], [-6.123, -1.81, 10.838], [-14.068, -1.816, 10.872], [-4.217, 0.123, 10.854], [-12.156, 0.114, 10.884], [-4.544, -1.502, 10.854], [-12.486, -1.514, 10.871], [-0.393, 0.37, 12.031], [-8.289, 0.359, 12.017], [-1.682, 1.396, 11.988], [-9.589, 1.368, 11.981], [-6.88, 1.013, 12.256], [-12.029, -5.072, 12.271], [-2.628, 3.421, 12.254], [-7.693, -2.67, 12.245], [-6.579, 4.073, 12.201], [-11.661, -2.019, 12.194], [-4.209, 2.049, 12.988], [-9.214, -4.028, 13.05], [-3.74, 5.293, 13.125], [-8.737, -0.782, 13.142], [-3.238, 0.031, 12.959], [-11.13, 0.007, 12.968], [-3.165, 0.317, 15.594], [-4.131, 4.702, 15.188], [-2.393, 2.831, 15.373], [-5.596, -0.405, 15.298], [-6.674, 3.911, 15.268], [-4.812, 2.128, 14.914], [-8.092, -1.053, 15.14], [-6.34, -2.877, 15.313], [-7.338, 1.452, 15.257], [-10.594, -1.828, 15.389], [-8.847, -3.668, 15.049], [-9.838, 0.723, 15.466], [-13.029, -2.53, 15.271], [-11.28, -4.334, 15.254], [-12.338, -0.083, 15.486], [-13.732, -4.984, 15.348], [-14.733, -0.757, 15.313], [-3.455, 1.837, 17.373], [-1.638, -0.003, 17.372], [-2.749, 4.302, 17.314], [-5.849, 1.128, 17.225], [-4.197, -0.77, 17.391], [-5.178, 3.577, 17.194], [-8.329, 0.366, 17.317], [-6.648, -1.411, 17.291], [-7.674, 2.845, 17.313], [-10.836, -0.361, 17.392], [-9.056, -2.137, 17.245], [-10.168, 2.175, 17.336], [-13.347, -1.104, 17.382], [-11.574, -2.877, 17.326], [-9.777, -4.583, 17.304], [-14.022, -3.572, 17.35], [-12.235, -5.355, 17.307], [-3.749, 3.255, 19.345], [-1.985, 1.47, 19.345], [-0.221, -0.315, 19.345], [-6.22, 2.541, 19.345], [-4.456, 0.756, 19.345], [-2.692, -1.029, 19.345], [-8.69, 1.827, 19.345], [-6.927, 0.042, 19.345], [-5.163, -1.743, 19.345], [-11.161, 1.113, 19.345], [-9.397, -0.672, 19.345], [-7.634, -2.457, 19.345], [-13.632, 0.399, 19.345], [-11.868, -1.386, 19.345], [-10.104, -3.171, 19.345], [-14.339, -2.1, 19.345], [-12.575, -3.885, 19.345], [-3.044, 0.399, 21.401], [-4.101, 4.684, 21.401], [-2.337, 2.898, 21.401], [-5.515, -0.315, 21.401], [-6.572, 3.969, 21.401], [-4.808, 2.184, 21.401], [-7.986, -1.029, 21.401], [-6.222, -2.814, 21.401], [-7.279, 1.47, 21.401], [-10.457, -1.743, 21.401], [-8.693, -3.528, 21.401], [-9.75, 0.756, 21.401], [-12.928, -2.457, 21.401], [-11.164, -4.242, 21.401], [-12.22, 0.042, 21.401], [-13.635, -4.956, 21.401], [-14.691, -0.672, 21.401]]}, "run_times": ["search of a film's placings with PET-MAD (132 atoms): 100 s on 16 vCPUs (Intel Xeon).", "r²SCAN+rVV10 relaxation of a slab, 5 runs (64 to 132 atoms): 57 to 355 s each on 16 vCPUs (AMD EPYC).", "r²SCAN+rVV10 levels of a slab (132 atoms): 235 s on 16 vCPUs (AMD EPYC)."]}